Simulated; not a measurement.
{"formula": "PdCrTe6", "space_group": "P-1", "property": "magnetic ground state among collinear orders", "method": {"name": "r²SCAN+rVV10", "program": "dft", "known_error": "On metals of V to Ni other than oxides and halides in our tests, it told rightly whether a magnet has a net moment or is an antiferromagnet in 82 of 96, made strong magnets' net moments 14% too large on average, and gave moments to 13 of 22 that have no magnetic order. Its competing phases and elements may have used any of our builds. Put on one zero, their energies agreed within 0.13 meV per atom in nine of ten, but about one magnetic run in fifty ended in another state."}, "notes": ["The moments are spins alone, and a site's is that within a sphere whose radius is about 0.4 of its atom's shortest bond.", "A label such as Te1 counts that element's sites, in the structure's order.", "The values with spin–orbit coupling rest on a further run, with no atom moved and the spins started along c. All the others leave it out.", "Plain r²SCAN's moments in the antiferromagnetic metals that we tested were about right where the measured ones are large, but 1 to 2 μB too high where those are about 2 μB or less. Plain r²SCAN also gives moments, small or large, to many metals that have no magnetic order."], "caution": "Some of these results are doubtful; see the notes after them.", "structure": {"cell": {"a": 6.665, "b": 6.517, "c": 6.647, "alpha": 86.51, "beta": 60.38, "gamma": 61.88}, "sites": [["Pd", "1a", 0, 0, 0], ["Cr", "1g", 0, 0.5, 0.5], ["Te", "2i", 0.1408, 0.308, 0.0736], ["Te", "2i", 0.1795, 0.7844, 0.289], ["Te", "2i", 0.5034, 0.2068, 0.4126]], "relaxed_in": "r²SCAN+rVV10", "starting_structure": "a calculated one from the Alexandria database"}, "values": {"magnetic_order": "antiferromagnetic", "kind_of_order_is_decided_in_this_method": true, "net_moment_μB_per_formula_unit": 0.0, "site_moments_μB": {"Pd": [0.09, -0.09], "Cr": [2.79, -2.79], "Te1": [0.04, -0.04], "Te2": [0.08, -0.08], "Te3": [0.04, -0.04]}, "with_spin_orbit": {"sizes_of_spin_moments_μB": {"Cr": 2.8}}, "without_it_on_the_same_k_points": {"sizes_of_spin_moments_μB": {"Cr": 2.8}}, "list_of_orders": [{"order": "the ground state's order (spins opposed in none of the Cr–Cr pairs at 6.53 Å, none at 6.64 Å and all at 6.66 Å)", "energy_meV_per_magnetic_atom": -12.5}, {"order": "spins opposed in none of the Cr–Cr pairs at 6.53 Å, all at 6.64 Å and none at 6.66 Å", "energy_meV_per_magnetic_atom": -3.8}, {"order": "parallel spins", "energy_meV_per_magnetic_atom": 0}, {"order": "spins opposed in none of the Cr–Cr pairs at 6.53 Å, all at 6.64 Å and all at 6.66 Å", "energy_meV_per_magnetic_atom": 5.3}, {"order": "spins opposed in all of the Cr–Cr pairs at 6.53 Å, none at 6.64 Å and none at 6.66 Å", "energy_meV_per_magnetic_atom": 15.0}]}, "ground_state": {"method": "r²SCAN+rVV10", "program": "dft", "energy_above_hull_meV_per_atom": 108}, "notes_on_the_results": {"notes": ["By their coarse meshes of k-points, the list's energies can be several meV off.", "Spins are parallel out to 6.65 Å, and opposed in all of the Cr–Cr pairs at 6.66 Å and in all at 6.69 Å. The spins form alternating (100) layers, 5.0 Å apart. With its spins parallel, the net moment is 2.24 μB per formula unit, which counts the spin outside the spheres too.", "This is the lowest state found from nine collinear starts. The list's distances and energies, per Cr, are from rougher runs with fewer k-points, on the structure relaxed from parallel spins. With the two compared states relaxed and with the full k-points, this state lies 13.7 meV per Cr below parallel spins. The list leaves out further states, from +21 up."]}}